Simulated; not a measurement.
{"property": "adsorption energy", "adsorbate": "SiMe3(NHSiMe3)", "adsorbate_name": "hexamethyldisilazane", "adsorbate_formula": "C6H19NSi2", "surface": "bare monoclinic ZrO₂(-111)", "series": ["Adsorption of trimethylsilyl compounds, Me3SiX, on bare monoclinic ZrO₂(-111), changing the group X", "Adsorption of SiMe3(NHSiMe3) on bare oxides, changing the oxide", "Adsorption of SiMe3(NHSiMe3) on monoclinic ZrO₂(-111), changing how the surface is ended"], "definition": "The energy of the slab with one adsorbate, less those of the relaxed clean slab and the free adsorbate, so that a negative one means binding. It has no zero-point, thermal or spin–orbit term.", "method": "Plane-wave PAW DFT, with a dipole correction and Gaussian smearing of 0.01 eV, extrapolated to none. r²SCAN+rVV10 relaxed the slabs at a cutoff of 570 eV with the Γ point. rev-vdW-DF2, RPBE-D3, HSE06-D3 and ωB97M-V are self-consistent single points on those structures, at 510 eV (570 for ωB97M-V). D3 is the dftd3 library's, with zero damping for RPBE and Becke–Johnson damping for HSE06. The free adsorbate is in a box, at Γ, relaxed from a conformer that the learned potential OrbMol chose. The DFT code's cutoffs are the middle of a smooth edge, and its single points have its search for lower electronic states. The slab's runs have no spin, and that with the adsorbate was tested for a magnetic state.", "slab": "The slab was cut from the bulk crystal, with 3 trilayers, of which the lowest is held. Its back is bare and relaxed. Its cell has 72 O and 36 Zr, and one adsorbate on one side, which is 0.75 per nm².", "search": "The learned potential PET-MAD with D3 and another learned potential proposed poses from 240 starts and 48 further moves. DFT took a few steps in 13 trials, and went on to relax 5. The search was for the whole molecule, and didn't look for its reactions, whose products may lie much lower. Starts were put in contact, so a barrier may lie between the gas and a structure here.", "known_errors": "Against 25 measured energies of small molecules on bare MgO, TiO₂ and ZnO, r²SCAN+rVV10 passed our check. It missed them by 0.12 eV on average (20% of their mean), always binding too strongly, and changes between like cases by 0.08 eV (23%). The other methods' errors in the energies were 9% in rev-vdW-DF2, 17% in RPBE-D3, 24% in HSE06-D3 and 19% in ωB97M-V. None of those adsorbates had Si, so this case counts as unchecked. In 76 adsorptions of molecules on silicon and, less often, its oxide and nitride, mostly weak ones, the mean differences from our values corrected to CCSD(T) were 8% (0.05 eV) for r²SCAN+rVV10, 10% for rev-vdW-DF2, 12% for ωB97M-V, 15% for RPBE-D3 and 17% for HSE06-D3. In 70 random cases, two searches that were at least as thorough as this one differed by over 0.05 eV in five (by up to 1.2 eV, or about 50%), and in a sixth only one of them found a minimum with the molecule whole. So a lower structure is missed in a few per cent or more. In 25 cases, 1.3 to 2 times the area moved the energy by 0.02 eV on average (1%), and 0.19 at most. In 27 cases on nine crystalline faces, a slab half as thick again moved it by 0.01 eV on average (1%) and 0.08 at most, but on rutile TiO₂(110) the thickness moved it by up to 0.3 eV (12%).", "adsorption_energy_eV": {"r²SCAN+rVV10": -1.38, "rev-vdW-DF2": -1.1, "RPBE-D3": -1.19, "HSE06-D3": -1.66, "ωB97M-V": -1.54}, "agreement": "The 5 functionals agree on the sign. They span 0.56 eV, or 41% of r²SCAN+rVV10's value.", "lower_product_from_another_start": {"about": "So in r²SCAN+rVV10 the whole adsorbate is at best metastable. The barrier to this wasn't calculated and may be high, and other products may lie lower.", "binding": "It is split into C3H9Si (bonded to the surface's O) and C3H10NSi (bonded to the surface's Zr). Within the adsorbate 1 Si–N bond opened.", "energy_from_the_same_zero_eV": {"r²SCAN+rVV10": -2.11, "rev-vdW-DF2": -1.75, "RPBE-D3": -1.89, "HSE06-D3": -2.45, "ωB97M-V": -2.34}}, "log10_of_the_desorption_rate_per_s": {"about": "Only an estimate, which takes the binding energy for the barrier. Its prefactor of 1e16 per second is assumed, and could be off by two or three powers of ten. Each 0.1 eV of error in the energy is about another, and r²SCAN+rVV10 mostly binds too strongly, so the true rate is probably higher, and may lie outside the range. A reaction may come first.", "150 °C": {"r²SCAN+rVV10": 0, "range_over_the_functionals": [-4, 3]}, "300 °C": {"r²SCAN+rVV10": 4, "range_over_the_functionals": [1, 6]}}, "in_r²SCAN+rVV10": {"geometry": {"about": "A bond here is a distance within 0.4 Å of the sum of two covalent radii, or 0.3 Å with H.", "binding": "Its N is bonded to 1 Zr of the surface. It donates 1 hydrogen bond.", "bonds_to_the_surface": {"adsorbate N (which had bonds to 1 H and 2 Si) to surface Zr (which had bonds to 6 O)": {"ang": [2.63], "bond_index_ICOBI": [0.25]}}, "hydrogen_bonds_ang": [{"adsorbate N–H···O": 2.05}], "height_of_its_lowest_C_over_the_outermost_O_ang": 1.62, "its_most_changed_bonds_free_and_adsorbed_ang": {"Si–N": [[1.732, 1.786], [1.732, 1.783]], "N–H": [[1.01, 1.027]], "Si–C": [[1.869, 1.884], [1.871, 1.884], [1.871, 1.859], [1.869, 1.88]]}, "angles_free_and_adsorbed_deg": {"at its bonded N": [[114.5, 114.5, 131.0], [107.1, 110.6, 119.1]]}, "largest_move_in_the_slab_but_for_H_ang": {"O": 0.1}, "shortest_distance_to_its_periodic_images_ang": 5.48}, "parts_of_the_energy_eV": {"straining_the_slab": 0.16, "straining_the_adsorbate": 0.46, "between_its_periodic_images_without_the_slab": -0.01, "joining_the_two_in_those_shapes": -1.99}, "rVV10's_term_within_the_whole_eV": -0.72, "bader_charges_e": {"net_on_the_adsorbate's_atoms": 0.05, "at_its_closest_bonds_before_and_after": {"adsorbate N (which had bonds to 1 H and 2 Si)": [-1.99, -1.99], "surface Zr (which had bonds to 6 O)": [2.65, 2.67]}}, "dipole_of_the_free_adsorbate_debye": 0.47, "shift_of_the_vacuum_level_on_adsorption_eV": -0.76, "other_relaxed_structures": [{"binding": "Its N is bonded to 1 Zr of the surface.", "closest_bonds": ["adsorbate N (which had bonds to 1 H and 2 Si) to surface Zr (which had bonds to 6 O), 2.57 Å"], "energy_from_the_same_zero_eV": -1.38}], "structure": {"about": "In Å, from the slab's nearest atom, with z along the outward normal.", "cell_ang": [[11.97, 0.0, 0.0], [-4.981, 11.115, 0.0], [0.0, 0.0, 33.0]], "adsorbate": ["Si -2.18 2.33 2.69", "C -1.37 2.16 4.37", "H -0.32 1.90 4.27", "H -1.41 3.13 4.88", "H -1.84 1.43 5.02", "C -1.30 3.79 1.90", "H -0.54 3.47 1.18", "H -0.77 4.38 2.66", "H -2.02 4.47 1.43", "C -4.00 2.69 2.85", "H -4.55 1.88 3.34", "H -4.47 2.89 1.88", "H -4.13 3.58 3.47", "C -1.89 -2.19 1.85", "Si -2.87 -0.65 2.30", "C -3.09 -0.76 4.16", "C -4.63 -0.58 1.61", "N -1.98 0.81 1.77", "H -2.58 -2.98 1.52", "H -1.37 -2.58 2.73", "H -1.14 -1.96 1.09", "H -2.13 -0.82 4.68", "H -3.67 0.05 4.59", "H -3.63 -1.69 4.36", "H -4.90 -1.51 1.09", "H -4.77 0.30 0.97", "H -5.37 -0.47 2.40", "H -0.99 0.55 1.71"], "nearest_atoms_of_the_slab": ["O 0.00 0.00 0.00", "O -0.31 2.55 -0.96", "O -5.72 3.69 -0.02", "O -0.18 -2.51 -1.15", "O -5.85 1.20 -1.16", "O -2.78 -1.03 -0.64", "Zr -4.70 -0.60 -1.45", "Zr -1.62 0.88 -0.83", "Zr -1.55 4.34 -1.16", "O -2.77 2.80 -0.49", "O -3.43 -4.63 -0.45", "Zr -2.21 -3.08 -1.17", "O -6.64 -1.14 -1.02", "O -2.17 6.41 -0.54", "O -6.38 -3.68 -0.01", "O 0.49 4.90 -1.12", "O -4.28 -2.62 -1.96", "Zr -4.63 2.87 -1.48", "Zr 1.62 3.10 -1.46", "O -3.49 0.98 -2.15", "O -0.97 -4.85 -0.94", "Zr 1.02 -0.83 -1.47", "O -3.60 4.80 -1.97", "Zr -7.88 0.63 -1.19", "Zr -7.92 -2.82 -0.92"]}}, "orbital_levels_from_the_vacuum_eV": {"about": "A thin slab's edges differ from a thick crystal's, and may be those of either face. An empty level within 1.2 eV of the vacuum is left out.", "r²SCAN+rVV10": {"clean_slab_over_the_whole_zone": {"highest_filled": -6.85, "lowest_empty": -2.74}, "free_adsorbate": {"highest_filled": -5.75}, "with_the_adsorbate_on_the_mesh": {"highest_filled": -6.12, "lowest_empty": -1.95, "shares_of_those_on_the_adsorbate": [0.0, 0.0]}}, "HSE06": {"clean_slab_over_the_whole_zone": {"highest_filled": -7.54, "lowest_empty": -2.34}, "free_adsorbate": {"highest_filled": -6.41}, "with_the_adsorbate_on_the_mesh": {"highest_filled": -6.83, "lowest_empty": -1.57, "shares_of_those_on_the_adsorbate": [0.0, 0.0]}}}, "runs_below": "They are those on the slab with its adsorbate, and any that ran out of memory. The references' had like inputs, and are left out with their warnings. The first steps were stopped after six on purpose, which the DFT code can call a failure.", "run_times": ["run in the DFT code that needed more memory, 4 runs: 43 to 356 s each on 8 vCPUs (AMD EPYC, Intel Xeon).", "relaxations with a learned potential, and not DFT (136 atoms): 38 s on one shared H100.", "search for poses with the learned potential PET-MAD-S 1.6.0 and D3 (136 atoms): 1,507 s on 16 vCPUs (AMD EPYC).", "r²SCAN+rVV10 first steps from several poses in the DFT code, 4 runs (136 atoms): 316 to 563 s each on 8 vCPUs (AMD EPYC).", "r²SCAN+rVV10 relaxation, 5 runs (136 atoms): 67 to 949 s each on 8 vCPUs (AMD EPYC).", "r²SCAN+rVV10 single point, 3 runs (136 atoms): 167 to 256 s each on 16 vCPUs (AMD EPYC).", "rev-vdW-DF2 and RPBE single points, 2 runs (136 atoms): 78 to 79 s each on 8 vCPUs (AMD EPYC).", "HSE06 single point, 2 runs (136 atoms): 17 to 24 s each on one H200.", "ωB97M-V single point, 2 runs (136 atoms): 37 to 40 s each on one H200."]}